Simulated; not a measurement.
{"formula": "Ru2CrAl", "space_group": "P4/mmm", "property": "magnetocrystalline anisotropy and orbital moments", "method": {"name": "r²SCAN with spin–orbit coupling, in the projected form, by second variation, summed by tetrahedra", "program": "dft", "known_error": "On 20 ferromagnetic metals in our tests, given their measured structures and orders, it had the measured easy direction for 16 and the anisotropy constant within a factor of two for 10, but another order can reverse its sign. r²SCAN has no unique form for spins that can tilt. On 60 random magnets with small cells, in the DFT code but with smearing, older PAW data and coarser k-meshes, the spin–orbit part in its multicollinear form, which we trust less, differed from the projected form's by a median of 21%, and had the other sign for 6. In the projected form, second variation came within 10% of self-consistent runs for 56 of the 58 of those that had both."}, "notes": ["The anisotropy is for 0 K, and includes the dipolar energy. We haven't tested the orbital moments against measurements.", "The remaining notes are on the crystal's structure and ground state.", "r²SCAN can give a metal moments that are too large, or that the real one lacks, and can choose the wrong order."], "caution": "The crystal's structure or ground state is in some doubt; see the notes after the results.", "values": {"anisotropy_constant_MJ_per_m3": 1.57, "anisotropy_energy_meV_per_magnetic_atom": 0.51, "easy_axis": "c", "direction_is_clear_of_the_k_point_error": true, "orbital_moments_μB": {"spins along c": {"Ru": 0.026, "Cr": 0.016}, "spins along a": {"Ru": 0.019, "Cr": 0.003}}}, "structure": {"cell": {"a": 2.951, "c": 6.018}, "sites": [["Ru", "2g", 0, 0, 0.2467], ["Cr", "1c", 0.5, 0.5, 0], ["Al", "1d", 0.5, 0.5, 0.5]], "relaxed_in": "r²SCAN", "starting_structure": "a calculated one from the Open Quantum Materials Database"}, "ground_state": {"method": "r²SCAN", "program": "dft", "energy_above_hull_meV_per_atom": 0, "magnetic_order": "antiferromagnetic", "kind_of_order_is_decided_in_this_method": false}, "notes_on_the_results": {"notes": ["In the calculated order, spins are parallel out to 5.90 Å, and opposed in all of the Cr–Cr pairs at 6.02 Å and in none at 6.60 Å. The real crystal's pattern can be another.", "Spin–orbit coupling is added to the collinear state by second variation. In r²SCAN the spin moments within atomic spheres are Ru ±0.20, Cr ±1.85 μB.", "The easy axis is c. Spins at right angles to it, along a, cost 0.51 meV per magnetic atom more, so K = 1.57 MJ/m³, to within about 0.04 from the k-points and how they are summed.", "In meV per magnetic atom, the energy along a less that along c is made of +0.55 from spin–orbit coupling in second variation with smearing, +0.01 from removing the smearing and −0.04 from the dipolar fields between the atoms (without a sample's shape). Half the change in each element's spin–orbit energy is Ru +0.63, Cr −0.10, Al +0.00. That splits what two elements cause together equally between them, and would add up to the first part if second order were exact.", "Orbital moments are means over a site's atoms, projected on orthogonalised (Löwdin) atomic orbitals, in second variation, and positive where parallel to the atom's spin.", "The dipolar part is summed over the spin density of the run without spin–orbit coupling. It leaves out each atom's field on itself, taking an atom to be all the points that lie nearest to it.", "In its projected form, r²SCAN sees the spin density only along the direction that is being tested, so a tilt of the spins away from that direction has no exchange field.", "The finest k-mesh has 4,056 points. The directions' energies are summed on it by tetrahedra, which have no smearing but converge more slowly with the k-mesh. The density, the spin and orbital moments and the elements' shares have a Gaussian smearing of 0.1 eV. The PAW data and the cutoff, of 528 eV, are the defaults of the DFT code.", "The remaining notes are on the crystal's structure and ground state.", "The magnetic order is undecided, since the lowest states are too close to rank with confidence."]}, "run_times": {"this_property": ["r²SCAN single point (8 atoms, 507 k-points, spin-polarised): 42 s on 4 vCPUs (Intel Xeon).", "NumPy and SciPy, dipolar sum over the spin density: 7 s on 4 vCPUs (Intel Xeon).", "r²SCAN single point with force-theorem magnetic anisotropy, continued from the converged state (8 atoms, 507 k-points, 4,056-point k-mesh for the non-self-consistent bands, spin-polarised): 10 min on 4 vCPUs (Intel Xeon).", "Together these used 45 vCPU-minutes."]}}